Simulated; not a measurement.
{"fragment": "SiH3SiH2", "formula": "Si2H5", "covered_by": "CH3CH(CH3)O*, 6 in the cell, or 4.4 a nm²", "face": "C54-TiSi₂(111)", "about": "Part of a network of reactions for the thermal atomic layer deposition of TiSi2 on itself. The slab was cut from the crystal at rev-vdW-DF2's lattice (a = 4.805, b = 8.267, c = 8.541 Å), and is 6.9 Å thick, with its lowest 42% of atoms held and Si outermost. In rev-vdW-DF2 it had the lowest surface energy of 26 endings of 9 low-index faces that aren't polar, each in its smallest cell, at chemical potentials midway between those of the film's equilibria with its two neighbouring solids. In rev-vdW-DF2's tests of this slab with Cl, CO and an adatom, a finer k-mesh than the energies' moved an energy of adsorption by up to 0.01 eV (1.1%), a wider cell (where the site was the same) by 0.006 eV (0.5%), and more held layers by 0.04 eV (3.5%), where the percentages are of those energies' mean size. The film is taken to be this form of the crystal, though it may grow in another, or be amorphous.", "method": "Plane-wave PAW DFT in our DFT code. rev-vdW-DF2 made the structures and vibrations, from starts that learned potentials proposed, and r²SCAN+rVV10, optB88-vdW and RPBE are single points on those structures. optB88-vdW is close kin to rev-vdW-DF2, so their agreement shows little. RPBE has no dispersion, so it binds large fragments too weakly, to the slab and to each other. A star marks what is adsorbed. Energies are electronic, with no zero-point energy unless they say so. PET-MAD ran with D3 dispersion. The slab is Ti24Si48, with its lowest 30 atoms held, in a cell of 1.36 nm² by 25 Å, with a dipole correction. Its k-mesh is 2×2 shifted for structures and 3×3 for energies, which are extrapolated from a Gaussian smearing of 0.2 eV. Each energy had a search for lower electronic states. rev-vdW-DF2's also tested for a magnet, and the other methods have spin only where it found one. In a bond or a structure the slab's atoms are marked (s) and the layer's (l), and z is from the slab's highest atom under the layer alone. Atoms count as bonded within 1.22 times the sum of their covalent radii plus 0.1 Å, and hollows of different stacking aren't told apart. Wavenumbers are with the slab held still, so by the reduced mass the stretch of a bond to one of its atoms is too low, by up to about half where that atom is much the lighter. The layer is held still too, so the stretch of a heavy atom's bond to one of its light atoms can be several times too low. The layer's copies are spectators, and whatever the equation names is added to them. Every structure has that same count, which stay whole on the slab but are arranged anew, and its energy is taken against the layer alone, as its own search arranged it, which needn't be the lowest way. What is added can squeeze the spectators into the rest of a small cell, which can cost more than on a wide face at this coverage. Only a metal atom that is added, bare or in a complex, may bond to spectators, and not if one of its ligands is their like. Any other bond to one counts as another species, and so as another step. Whether such a layer would form, or last at a process's temperature, isn't tested here.", "the_layer_alone_in_rev-vdW-DF2": {"copies_by_their_bonds": {"O to 1 Si": 3, "O to 1 Si and 1 Ti": 3}, "it_rebuilds_the_face": "It moves atoms of the slab by up to about 1.1 Å."}, "known_errors": ["Against 9 binding energies of H, O and small molecules on Ru, Rh and Ir, derived from measurements, the mean absolute error was 0.33 eV (29% of the mean size) in rev-vdW-DF2, 0.49 (43%) in r²SCAN+rVV10, 0.33 (29%) in optB88-vdW and 0.29 (25%) in RPBE. In rev-vdW-DF2, all of them were too strong. RPBE's error is mostly that of NH₃ and two alkanes, which it binds too weakly or not at all. In rev-vdW-DF2, 7 differences between them of over 0.2 eV (0.61 on average) were 25% off, and 100% had the right sign. So rev-vdW-DF2 missed our pass mark (0.2 eV and 25%, with differences under 50% off and 85% right in sign). Trends between faces are barely tested. No measured case had a halogen, a precursor or a large ligand, or was on Mo or a compound.", "That check is of clean faces. Among spectators only two values were checked, water's binding among O on Ru and CO's barrier to burning among O on Rh (with 0.44 of a layer, against the measured 0.5), and the mean absolute error was 0.18 eV (20% of the mean size) in rev-vdW-DF2, 0.33 (37%) in r²SCAN+rVV10, 0.18 (21%) in optB88-vdW and 0.27 (30%) in RPBE. These are too few for a pass.", "A lower arrangement may exist. A fragment that is no step's reactant has seldom had such a start.", "Of 161 random states and tops on covered faces, a search twice as long from another seed found one lower by over 0.1 eV for 29 (18%), by 1.12 eV at most, and only a higher one for 25. It found one for 1 of the 2 that had none.", "In 14 random cases with no spin in the narrower cells, VASP's r²SCAN+rVV10 gave the saddles' heights over their two ends within 0.008 eV of this program's on average (1.0% of their mean size), and 0.04 eV at worst."], "search": "The learned potential PET-MAD relaxed 68 starts, and then 48 changes to the lowest. Some were set aside, as one of the slab's atoms left its site (5 starts); it broke up (4 starts); a spectator rose out of contact with the slab (1 start). Another learned potential relaxed the lowest again. DFT relaxed 5 of the proposed structures.", "reaction": "2 SiH4(g) → SiH3SiH2* + 1.5 H2(g)", "its_energy_eV": {"covered": {"rev-vdW-DF2": 0.71, "r²SCAN+rVV10": 0.81, "optB88-vdW": 0.65, "RPBE": 2.03, "range": "1.38 eV, 131% of their mean size (0.16 eV without RPBE)", "signs": "agree"}, "clean": {"rev-vdW-DF2": -0.53, "r²SCAN+rVV10": -0.53, "optB88-vdW": -0.48, "RPBE": 0.12}}, "rise_from_the_clean_face_eV": {"rev-vdW-DF2": 1.24, "r²SCAN+rVV10": 1.34, "optB88-vdW": 1.13, "RPBE": 1.91, "range": "0.78 eV, 56% of their mean size (0.21 eV without RPBE)", "signs": "agree"}, "in_rev-vdW-DF2": {"bonded": "Si to 1 Si", "bonded_on_the_clean_face": "Si to 1 Si and 1 Ti; H to 1 Ti", "bonds_to_the_slab_Å": {"Si1–Si(s)": [2.4]}, "own_bonds_Å": {"Si1–H2": 1.5, "Si1–H3": 1.5, "Si1–Si4": 2.38, "Si4–H5": 1.5, "Si4–H6": 1.5, "Si4–H7": 1.5}, "bader_charge_e": -0.19, "bader_charges_e": {"Si1": 1.25, "H2": -0.65, "H3": -0.64, "Si4": 1.81, "H5": -0.66, "H6": -0.66, "H7": -0.65}, "work_function_eV": {"the_layer_alone": 3.34, "with_it": 3.66}, "wavenumbers_cm-1": "72 86 117 160 182 243 402 420 486 491 660 689 834 864 917 921 2084 2112 2119 2127 2133", "to_the_nearest_spectators_Å": ["H3–H(l) 2.22", "H2–H(l) 2.39", "Si4–H(l) 2.55"], "structure_Å": "Si1 0.00 0.00 1.70; H2 0.23 -1.46 1.44; H3 1.35 0.64 1.68; Si4 -0.47 -0.07 4.03; H5 -0.61 -1.50 4.47; H6 -1.68 0.66 4.50; H7 0.70 0.51 4.77; Si(s) -1.20 0.91 -0.17; H(l) 3.15 1.79 2.30; H(l) -1.13 -3.42 1.27; H(l) -0.47 2.26 3.00"}, "doubts": ["Some of these results are doubtful; see the notes after them."], "notes_on_the_results": {"doubts": ["SiH3SiH2*, with the layer, moves an atom of the slab by about 1.31 Å, so it doesn't simply lie on the face as that was cut.", "In rev-vdW-DF2 1 of 5 starts of SiH3SiH2* didn't stay as they were. The lowest of those moved an atom of the surface by 2.0 Å, 0.16 eV above the given state."]}, "run_times": ["a search for a fragment's layers with the learned potential PET-MAD (204 atoms): 7,792 s on 16 vCPUs (AMD EPYC).", "anneals by molecular dynamics, and relaxations with a learned potential, and not DFT (138 atoms): 134 s on one shared H100.", "relaxations with a learned potential, and not DFT, 2 runs (138 to 145 atoms): 3 s each on one shared H100.", "rev-vdW-DF2 relaxation of a slab in our DFT code, 10 runs (138 to 145 atoms): 139 to 1,055 s each on 16 vCPUs (AMD EPYC, Intel Xeon).", "rev-vdW-DF2 single point on a slab in our DFT code, with a search for lower electronic states, 3 runs (138 to 145 atoms): 53 to 401 s each on 16 vCPUs (AMD EPYC).", "a search for a fragment's poses with the learned potential PET-MAD (79 atoms): 205 s on 16 vCPUs (AMD EPYC).", "a search for a fragment's poses among spectators with the learned potential PET-MAD (145 atoms): 836 s on 16 vCPUs (Intel Xeon).", "r²SCAN+rVV10 single point on a slab in our DFT code, with a search for lower electronic states, 2 runs (138 to 145 atoms): 217 to 463 s each on 16 vCPUs (AMD EPYC, Intel Xeon).", "optB88-vdW single point on a slab in our DFT code, with a search for lower electronic states, 2 runs (138 to 145 atoms): 77 to 102 s each on 16 vCPUs (AMD EPYC, Intel Xeon).", "RPBE single point on a slab in our DFT code, with a search for lower electronic states, 2 runs (138 to 145 atoms): 53 to 62 s each on 16 vCPUs (AMD EPYC, Intel Xeon).", "rev-vdW-DF2 force constants of an adsorbate by finite differences in our DFT code, 2 runs (145 atoms): 248 to 416 s each on 16 vCPUs (AMD EPYC)."]}